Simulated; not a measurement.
{"series": "BF2* → BF* + F* on Mo(321)", "what_changes": "the layer that covers the face", "about": "These values are gathered from the members' own records, and the series may have further members that aren't given here. A pair of members is compared in the methods that have both. The methods disagree on it if two put it in opposite orders, each by more than any stated margin, and it's otherwise too close to tell if one is within that margin. Signs are counted likewise. A percentage is null where the mean size is within the margin. Agreement between methods doesn't show that they're right.", "quantities": [{"quantity": "the top above the reactants, in eV", "methods_and_checks": ["Plane-wave PAW DFT. rev-vdW-DF2 made the structures and vibrations, from starts that learned potentials proposed, and r²SCAN+rVV10, optB88-vdW and RPBE are single points on those structures. optB88-vdW is close kin to rev-vdW-DF2, so their agreement shows little. RPBE has no dispersion, so it binds large fragments too weakly, to the slab and to each other. A star marks what is adsorbed. Energies are electronic, with no zero-point energy unless they say so. PET-MAD ran with D3 dispersion. A covered cell keeps its whole layer, and no barrier to getting through that is counted. Against 15 barriers of small molecules on Ru, Rh, Ir and NiAl, derived from measurements (three are those of functionals that match molecular beams, one of them RPBE), the mean absolute error was 0.41 eV (46% of the mean size) in rev-vdW-DF2, 0.50 (55%) in r²SCAN+rVV10, 0.35 (39%) in optB88-vdW and 0.16 (18%) in RPBE. On average rev-vdW-DF2 put the 7 from the gas 0.56 eV (77%) too low, the 5 splittings on the surface 0.29 eV (31%) too low and the 3 recombinations 0.28 eV (22%) too high. In rev-vdW-DF2, 29 differences between them of over 0.2 eV (0.87 on average) were 58% off, and 86% had the right sign. So rev-vdW-DF2 missed our pass mark (0.2 eV and 25%, with differences under 50% off and 85% right in sign). RPBE met it. Trends between faces are barely tested. No measured case had a halogen, a precursor or a large ligand, or was on Mo or a silicide. That check is of clean faces. Among spectators only two values were checked, water's binding among O on Ru and CO's barrier to burning among O on Rh (with 0.44 of a layer, against the measured 0.5), and the mean absolute error was 0.18 eV (20% of the mean size) in rev-vdW-DF2, 0.33 (37%) in r²SCAN+rVV10, 0.18 (21%) in optB88-vdW and 0.27 (30%) in RPBE. These are too few for a pass."], "members": [{"member": "none", "rev-vdW-DF2": 0.11, "r²SCAN+rVV10": 0.04, "optB88-vdW": 0.14, "RPBE": 0.15}, {"member": "B*, 26 in the cell, or 23.4 a nm²", "note": "Its own record lists doubts. ", "rev-vdW-DF2": 1.1, "r²SCAN+rVV10": 1.14, "optB88-vdW": 1.18, "RPBE": 1.03}], "agreement": {"margin": 0.05, "all methods but RPBE": {"on_each_member's_sign": {"agree": 1, "disagree": 0, "too_close_to_tell": 1}, "on_each_pair's_order": {"agree": 1, "disagree": 0}}, "all methods": {"on_each_member's_sign": {"agree": 1, "disagree": 0, "too_close_to_tell": 1}, "on_each_pair's_order": {"agree": 1, "disagree": 0}}, "r²SCAN+rVV10 against rev-vdW-DF2": {"on_each_member's_sign": {"agree": 1, "disagree": 0, "too_close_to_tell": 1}, "on_each_pair's_order": {"agree": 1, "disagree": 0}, "mean_difference": -0.015, "mean_absolute_difference_as_percent_of_the_mean_size": 9.1, "mean_absolute_difference_in_changes_between_members_as_percent_of_their_mean_size": 11.1}, "optB88-vdW against rev-vdW-DF2": {"on_each_member's_sign": {"agree": 2, "disagree": 0}, "on_each_pair's_order": {"agree": 1, "disagree": 0}, "mean_difference": 0.055, "mean_absolute_difference_as_percent_of_the_mean_size": 9.1, "mean_absolute_difference_in_changes_between_members_as_percent_of_their_mean_size": 5.1}, "RPBE against rev-vdW-DF2": {"on_each_member's_sign": {"agree": 2, "disagree": 0}, "on_each_pair's_order": {"agree": 1, "disagree": 0}, "mean_difference": -0.015, "mean_absolute_difference_as_percent_of_the_mean_size": 9.1, "mean_absolute_difference_in_changes_between_members_as_percent_of_their_mean_size": 11.1}}}]}